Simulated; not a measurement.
{"formula": "TiRuOsGe", "space_group": "F-43m", "property": "spin–orbit splittings at the band edges", "method": {"name": "r²SCAN with spin–orbit coupling", "program": "our DFT code", "known_error": "In our tests on 11 semiconductors with no atom heavier than tellurium, r²SCAN's split-off energies were typically 5% under the measured ones (in Carrier and Wei, arXiv:cond-mat/0403409), while its gaps are usually too narrow, and its spin splittings have had only one test against measurement (Sakano et al., arXiv:1205.3005)."}, "notes": ["The bands, and so the gap, were made self-consistent with spin–orbit coupling, with no atom moved.", "The remaining notes are on the crystal's structure and ground state.", "In an intermetallic compound, boride, carbide or silicide of a transition metal, the gap in r²SCAN can be too wide as well as too narrow."], "structure": {"cell": {"a": 6.063}, "sites": [["Ti", "4a", 0, 0, 0], ["Ru", "4c", 0.25, 0.25, 0.25], ["Os", "4d", 0.75, 0.75, 0.75], ["Ge", "4b", 0.5, 0.5, 0.5]], "relaxed_in": "r²SCAN", "starting_structure": "a calculated one from the Alexandria database"}, "values": {"r²SCAN_gap_without_the_coupling_eV": 0.05, "r²SCAN_gap_with_the_coupling_eV": 0.0}, "ground_state": {"method": "r²SCAN", "program": "our DFT code", "energy_above_hull_meV_per_atom": 0, "magnetic_order": "none"}, "repeats": [{"of": "a study of the band edges with spin–orbit coupling", "report": ["VASP calculated the crystal again in r²SCAN with spin–orbit coupling, self-consistently and with no atom moved. VASP's levels were taken at the k-points of our DFT code's edges. The bands without the coupling are our DFT code's, and so is the finding of which levels have opposed spins.", "Band gap with the coupling: none, or under 0.05 eV. So the crystal has no band edges to tell of in this functional."]}], "notes_on_the_results": {"notes": ["With the coupling any gap is under 0.05 eV in this functional, so there are no band edges to tell of.", "HSE06 with the coupling keeps a gap, of 0.65 eV."]}, "run_times": {"this_property": ["Our DFT code, r²SCAN+SOC single point with band energies (4 atoms, 8×8×8 k-mesh, with a search for the band edges over many further k-points): 21 s on 4 vCPUs (Intel Xeon)."]}}